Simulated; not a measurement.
{"formula": "HgIn4P4S", "space_group": "R3m", "property": "point defect", "of": {"defect": "P on S's site"}, "method": {"name": "r²SCAN+rVV10 supercell at one k-point, searched from several starting structures in PBEsol, corrected for its size, and set against HSE06's band edges", "program": "VASP 6.6.1, with our DFT code for the band edges and the permittivity, and pydefect 0.10.1 for the correction"}, "notes": ["Charges from +1 to −1 were calculated, in a supercell of 70 atoms whose images lie 11.0 Å apart. There, at one mean-value k-point, away from Γ, VASP relaxed ten defect structures with PBEsol, and then, with r²SCAN+rVV10, the best at each charge that the defect held. A relaxation stops, often at its first step in the second functional, once it is predicted to gain under 4 meV more in the first or 8 meV in the second, and that gain is counted. One that runs out of steps may have up to 50 meV left. The size correction (after Kumagai and Oba) uses a static permittivity of 13.1 to 15.1 by axis.", "Only the nearest neighbours are listed, so longer bonds may be left out.", "The remaining notes are on the crystal's structure and ground state.", "Without spin–orbit coupling, a narrow gap in r²SCAN+rVV10 of a compound of Sb, Te, Hg or Tl can be too wide as well as too narrow."], "structure": {"cell": {"a": 4.158, "c": 51.099}, "sites": [["Hg", "3a", 0, 0, 0], ["In", "3a", 0, 0, 0.1974], ["In", "3a", 0, 0, 0.3976], ["In", "3a", 0, 0, 0.5969], ["In", "3a", 0, 0, 0.7975], ["P", "3a", 0, 0, 0.0481], ["P", "3a", 0, 0, 0.2474], ["P", "3a", 0, 0, 0.4477], ["P", "3a", 0, 0, 0.8475], ["S", "3a", 0, 0, 0.6455]], "relaxed_in": "r²SCAN+rVV10", "starting_structure": "a calculated one, made by putting other elements into a structure from the Materials Project or the Crystallography Open Database and relaxing it with the learned potential PET-OMat"}, "values": {"host_band_gap_eV": 1.17, "stable_charges": [1, -1], "transition_levels": [{"charges": "+1/-1", "above_valence_band_eV": 0.15, "below_conduction_band_eV": 1.01}], "formation_energy_with_fermi_level_at_valence_band_top_eV": {"+1": 0.81, "-1": 1.13}, "formation_energy_with_fermi_level_in_mid_gap_eV": 0.54, "growth_for_these_energies": {"favours_the_defect": "most", "chemical_potentials_from_elements_at_0_K_eV": {"P": 0.0, "S": -0.82}, "in_equilibrium_with": ["the phases into which the crystal would decompose, in its place", "elemental P", "solid InP from the Materials Project", "solid In₂S₃ from the Materials Project"]}}, "ground_state": {"method": "r²SCAN+rVV10", "program": "our DFT code", "energy_above_hull_meV_per_atom": 26, "magnetic_order": "none"}, "notes_on_the_results": {"notes": ["Aligned by the mean electrostatic potential, HSE06's valence-band top lies 0.24 eV below r²SCAN+rVV10's, and its conduction-band bottom 0.16 eV above r²SCAN+rVV10's, whose gap is 0.77 eV with the supercell's settings. These values leave out spin–orbit coupling, which narrows the ground state's gap by 0.04 eV. Unless it is said below, a deep level stays put while those edges move, so its depth changes by that edge's shift.", "The level (+1/−1) takes more than one electron at once (negative U), and there the charge 0 lies 0.12 eV higher by a hydrogen-like estimate.", "At a charge of −1, it has 3 Hg at 2.46 Å and 1 In at 2.47 Å, where S had 1 In at 2.48 Å and 3 Hg at 2.63 Å. At a charge of +1, it has 1 S at 2.18 Å, 2 Hg at 2.49 to 2.55 Å and 1 In at 2.56 Å, where S had 1 In at 2.48 Å and 3 Hg at 2.63 Å (of which 1 Hg is now 3.99 Å away), and lies 1.0 Å off the site, and one S atom has moved 1.0 Å towards the defect's site.", "These energies put the crystal 26 meV per atom above its competing phases of other formulas, which is within the functional's error, so it is taken as level with them, which narrows the chemical potentials' range or fixes them.", "With the Fermi level less than 0.04 eV below the conduction-band bottom its energy is below zero, so it would form until it had pushed the Fermi level back."], "on_the_method": {"known_error": "This sort of defect wasn't checked systematically, but donors' levels deeper than 0.1 eV were 0.4 eV from measured ones on average, and anion vacancies' 0.6 eV; formation energies were 0.5 eV off for Schottky and Frenkel pairs, nearly all in halides, and a like calculation of neutral oxygen vacancies was 0.8 eV off."}}, "run_times": {"this_property": ["Our DFT code, r²SCAN single point, 2 runs (10 atoms): 12 s (49 k-points) and 19 s (196 k-points) on 4 vCPUs (AMD EPYC).", "Our DFT code, r²SCAN single point with band energies, 2 runs (10 atoms, 121 k-points): 11 s (bands at 3 k-points) and 28 s (bands at 72 k-points) on 4 vCPUs (AMD EPYC).", "Our DFT code, HSE06 single point with band energies (10 atoms, 100 k-points, bands at 1 k-point): 29 min on 16 vCPUs (AMD EPYC).", "Our DFT code, r²SCAN single point with band energies (10 atoms, 100 k-points, bands at 4 k-points): 9 s on 4 vCPUs (AMD EPYC).", "Our DFT code, r²SCAN DFPT Γ-point phonons, permittivity and Born charges with their ground state (10 atoms, 121 k-points, 800-point k-mesh for the density and further k-points of its own for the field's response): 1.8 min on 16 vCPUs (AMD EPYC).", "pydefect, finite-size charge corrections, 9 runs: 2 to 4 s each on 4 vCPUs (Intel Xeon), summing to 29 s.", "Its runs, timed or not, include those on the perfect crystal, and any on an element, but not those behind its hull of competing phases."]}}